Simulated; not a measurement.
{"formula": "Pb", "space_group": "Fm-3m", "property": "sound speeds, the Debye temperature, and rough estimates of the thermal conductivity", "method": {"name": "Christoffel's equation for sound, starting from the crystal as relaxed in revPBE", "program": "dft", "run_in": "revPBE", "by_quantity": ["Debye temperature, longitudinal speed of sound, transverse speed of sound: revPBE, from the elastic constants"], "in_general": "The elastic constants, from strained cells in the ground state's own method, give the speeds and the Debye temperature. Cahill's model gives the conductivity of a glass, and Slack's formula a rough one for the crystal, with no scattering calculated and the anharmonicity guessed from Poisson's ratio. In our test on 51 measured crystals, with r²SCAN's elastic constants, Slack's was typically off by a factor of 2.6, either way. The ground state's own program gives the stresses. Our own scripts fit the elastic constants to them, and apply the published formulas."}, "structure": {"cell": {"a": 5.088}, "sites": [["Pb", "4a", 0, 0, 0]], "relaxed_in": "revPBE", "starting_structure": "a measured one from the Crystallography Open Database"}, "values": {"longitudinal_sound_speed_of_a_polycrystal_in_km/s": 2.19, "shear_sound_speed_of_a_polycrystal_in_km/s": 1.0, "Debye_mean_of_the_sound_speeds_in_km/s": 1.11, "highest_sound_speed_in_any_direction_in_km/s": 2.34, "lowest_sound_speed_in_any_direction_in_km/s": 0.74, "acoustic_impedance_of_a_polycrystal_in_MRayl": 22.9, "Debye_temperature_from_the_elastic_constants_in_K": 104, "least_lattice_thermal_conductivity_at_300_K_by_Cahill's_model_in_W/(m_K)": 0.22, "lattice_thermal_conductivity_at_300_K_by_Slack's_formula_in_W/(m_K)": null}, "notes_on_the_results": {"notes": ["Sound, from the elastic constants by the DFT code's revPBE: in a polycrystal 2.19 km/s lengthwise and 1.00 in shear, from a bulk modulus of 36.2 GPa, a shear modulus of 10.5 GPa and a density of 10.45 g/cm³. Its acoustic impedance is 22.9 MRayl.", "The three waves' speeds in km/s are 2.05, 1.22 and 1.22 along a. Over all directions they range from 0.74 to 2.34.", "Debye temperature: 104 K, from a mean speed of 1.11 km/s, which is over the single crystal's directions and weights the slowest waves most.", "Cahill's model gives 0.22 W/(m K) at 300 K for the conductivity that its lattice would have as a glass, which is roughly the least that it could have.", "In revPBE it is a metal, whose electrons carry and scatter heat, so Slack's estimate is left out."]}, "run_times": {"this_calculation": ["revPBE relaxation in a fixed cell for the elastic constants, 2 runs (1 atom, 23×23×23 k-mesh, 1 step): 6 to 11 s each on 4 vCPUs."]}}